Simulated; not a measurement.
{"formula": "ScGa2", "space_group": "Cmmm", "property": "optical response and colour of a metal", "method": {"name": "r²SCAN", "program": "dft", "known_error": "In our tests on 21 metals, its reflectance near 633 nm missed the measured one by 4 percentage points in the median, but by 19 to 28 in copper, TiN and AuAl₂, and in an earlier test by 38 in VN."}, "notes": ["The spectrum is that of independent particles, without local fields or spin–orbit coupling. The free electrons' damping isn't calculated, but taken as 0.1 eV. The transitions between bands are smeared by 0.1 eV, and their lifetimes, which would smooth peaks and dips, are left out.", "A reflectance is a flat surface's at normal incidence, and the colour is that of its mirror reflection in daylight. They and ε are means over polarisations. The film is free-standing and has that mean ε, and the sunlight is AM1.5G. The sphere is far smaller than the wavelength, and a value for a range is a mean over photon energy.", "The lowest plasmon is taken as the first energy at which ε₁ rises through zero with an ε₂ under 2, or under 5 if that zero is sharp. The strongest peak of energy loss can lie far higher. Over 8 eV ε₁ often grazes zero, so the plasmon can be many eV wide, and another zero could have counted. Its energy hasn't been tested against measurement.", "The remaining notes are on the crystal's structure and ground state.", "A real form can lie above another if it is made at high pressure or temperature. DFT can also misrank two forms, as r²SCAN puts rutile above anatase, and hcp Co above bcc."], "structure": {"cell": {"a": 4.078, "b": 12.599, "c": 4.123}, "sites": [["Sc", "4i", 0, 0.3473, 0], ["Ga", "2a", 0, 0, 0], ["Ga", "2c", 0.5, 0, 0.5], ["Ga", "4j", 0, 0.1772, 0.5]], "relaxed_in": "r²SCAN", "starting_structure": "a calculated one from the Materials Project"}, "values": {"unscreened_plasma_energy_of_free_electrons_eV": 4.87, "least_unscreened_plasma_energy_over_polarisations_eV": 4.36, "polarisation_of_plasmon_and_onset": "along a", "lowest_plasmon_eV": 14.49, "interband_onset_eV": null, "reflectance_percent": {"450 nm": 58, "550 nm": 60, "633 nm": 61, "650 nm": 61}, "permittivity_at_633_nm": {"ε1": -4.0, "ε2": 29}, "interband_ε2": {"0.5 eV": 55, "0.75 eV": 50, "1 eV": 44, "1.25 eV": 33, "1.5 eV": 27, "2 eV": 28, "3 eV": 17, "5 eV": 10}, "plasmonic_quality_−ε1/ε2_at_633_nm": 0.14, "colour_CIELAB": {"L*": 82, "a*": 1, "b*": 2, "C*": 2}, "sunlight_absorbed_by_an_opaque_piece_percent": 37, "daylight_through_a_10_nm_film_percent": 18, "width_of_hyperbolic_range_eV": 0.0, "absorption_of_a_small_sphere_in_water_um2_per_um3": {"400 to 700 nm": 12, "700 to 1350 nm": 4.5}, "mean_interband_ε2_from_800_to_2500_nm": 41}, "ground_state": {"method": "r²SCAN", "program": "dft", "energy_above_hull_meV_per_atom": 50, "magnetic_order": "none"}, "notes_on_the_results": {"notes": ["The free electrons' plasma energy is 4.87 eV (5.7 along a, 4.4 along b and 4.5 along c). The plasmon is given for light polarised along a, where the crystal conducts best. That polarisation's ε₁ first rises through zero at 1.34 eV, but with an ε₂ of 25 that is too damped to count as a plasmon. The lowest zero that is sharp, or has little loss, is the plasmon at 14.49 eV.", "For light polarised along a, the ε₂ of the transitions between bands is already over 1 at 0.3 eV, the lowest energy that is looked at, so no onset is given. A clear window, in which it stays under 1 just above the plasmon, is looked for only where the plasmon lies under 5 eV.", "At 633 nm, by axis, ε is −2.6 + 33i along a, −8.1 + 33i along b and −1.3 + 21i along c. Depending on the polarisation, it reflects 63% along a, 66% along b and 55% along c, a contrast of 11 points.", "The absorption of a small sphere of it in water has no strong, clear peak between 0.5 and 5 eV, but rises to 49 μm² per μm³ by 5 eV. The sphere's plasmon needs ε₁ near −3.5 and a small ε₂.", "From 1.35 eV to 1.90 eV, ε₁ is negative for one polarisation and positive for another, and that is the widest of several such stretches. But to count as hyperbolic it has to be larger in size than ε₂ in both, and no such range is 0.05 eV wide. Within that stretch it comes nearest at 1.49 eV, where ε is 4.6 + 25i along a, −6.6 + 37i along b and −0.80 + 22i along c.", "The remaining notes are on the crystal's structure and ground state.", "The crystal lies 50 meV per atom above another structure of this formula, a measured one (COD 1523235) in space group Imma."]}, "run_times": {"this_property": ["r²SCAN single point with independent-particle optics (6 atoms, 576 k-points, 42 empty bands): 6.4 min on 4 vCPUs (AMD EPYC)."]}}